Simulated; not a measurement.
{"formula": "Ni3P", "space_group": "P4_2/n", "property": "orbital make-up of the electronic states", "method": {"name": "r²SCAN, with Löwdin's projections of the states", "program": "our DFT code", "known_error": "In our tests on 61 crystals, our DFT code and VASP agreed within 0.05 eV on a centre and 1 point on a share nine times in ten, but another choice of orbitals often changes a share by 10 to 60% of itself, and typically moves a centre by 0.1 eV, or by 0.3 for an early metal's d and 0.7 for a metal's p."}, "notes": ["Our DFT code projects the states on free atoms' orbitals, made orthogonal by Löwdin's method, and our own script averages over energy, so counts and shares are approximate.", "A shell's centre is the mean energy of the middle 80% of its filled states, over all its element's atoms, and its marks are the means around their 10% and 90% points. Its count includes its share of the bonds, so a formally empty shell has one too.", "Energies are from the Fermi level, and states are counted down to −12 eV, or −17 for P 3p. A shell may have gaps between its marks, so its centre is a mean and needn't be a level. Weight in a distant band can pull a mark far out, and the centre too.", "Densities of states are of both spins, and are converged to about 5%, except beside narrow peaks and in dips. Those at the Fermi level are averaged over about 0.1 eV, so beside a steep edge they take in its tail.", "The rest of the states lies in shells that aren't named, such as most elements' outer s, or in no orbital, as between the atoms. Most metals' empty p shells aren't projected on, so their neighbours' counts and shares take in part of that weight."], "caution": "The crystal's structure or ground state is in some doubt; see the notes after the results.", "structure": {"origin_choice": 2, "cell": {"a": 8.882, "c": 4.325}, "sites": [["Ni", "8g", 0.0252, 0.5762, 0.2467], ["Ni", "8g", 0.1144, 0.2181, 0.0268], ["Ni", "8g", 0.1415, 0.6742, 0.739], ["P", "8g", 0.0359, 0.2038, 0.5232]], "relaxed_in": "r²SCAN", "starting_structure": "a calculated one from the Alexandria database"}, "values": {"filled_shells": {"Ni 3d": {"electrons_per_atom": 8.9, "centre_eV": -2.17, "lower_mark_eV": -4.3, "upper_mark_eV": -0.7}, "P 3p": {"electrons_per_atom": 3.8, "centre_eV": -6.14, "lower_mark_eV": -8.0, "upper_mark_eV": -2.9}}, "states_at_the_fermi_level_per_eV_per_atom": 0.57, "mean_states_per_eV_per_atom_in_ranges_from_the_fermi_level": {"−1.5 to 0 eV": 1.62, "−0.3 to 0 eV": 0.74, "0 to 0.3 eV": 0.47, "0 to 1.5 eV": 0.38}, "shares_at_the_fermi_level_percent": {"Ni 3d": 79, "P 3p": 11, "the rest": 10}, "states_at_the_fermi_level_per_eV_per_atom_of_its_element": {"Ni 3d": 0.6, "P 3p": 0.26}}, "ground_state": {"method": "r²SCAN", "program": "our DFT code", "energy_above_hull_meV_per_atom": 16, "magnetic_order": "none"}, "notes_on_the_results": {"notes": ["Within 1.5 eV of the Fermi level the density of states, per eV and atom and averaged over about 0.1 eV, is highest (2.34) at −1.45 eV. Within 1.5 eV of the Fermi level it is lowest (0.20) at +1.35 eV.", "The remaining notes are on the crystal's structure and ground state.", "The crystal lies 16 meV per atom above another structure of this formula, a measured one (COD 9011823) in space group I-4."]}, "run_times": {"this_property": ["Our DFT code, r²SCAN single point with density of states (32 atoms, 128 k-points, 960-point k-mesh for the density of states): 95 s on 16 vCPUs (AMD EPYC)."]}}